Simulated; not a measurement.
{"formula": "Li5ReO5", "space_group": "C2/m", "property": "magnetic ordering temperature, exchange couplings and magnons", "method": {"name": "r²SCAN linear response, with a classical Monte Carlo", "program": "The DFT code and UppASD 6.0.2", "known_error": "On insulators it came within a fifth of the measured ordering temperature for 10 of 16 in our first test, but within a quarter for only 3 of 11 in a second, where it gave 0.5 to 5 times the measured one."}, "notes": ["The spins are turned slightly, with all the electrons free to relax, and the energy is mapped on E = −Σ J e·e over pairs of unit vectors, so a positive J favours parallel spins.", "The response is on a k-mesh of 160 points, with 232 empty bands and a smearing of 0.05 eV.", "The Curie–Weiss temperature is much rougher than an ordering temperature, and can have the wrong sign where couplings compete.", "A coupling's neighbours are the number of such pairs that an atom of its first site has, on average.", "With the same couplings, quantum spins S would have mean-field and Curie–Weiss temperatures (S + 1)/S times as large as these classical ones.", "The values leave out spin–orbit coupling.", "The remaining notes are on the crystal's structure and ground state.", "The ground state's two gaps alone don't show whether spin–orbit coupling has inverted the bands.", "The magnetic orders were compared without spin–orbit coupling, which is strong on Re, and can change which is lowest.", "r²SCAN can choose the wrong magnetic order, or give one to a crystal that really has none."], "caution": "Some of these results are doubtful; see the notes after them.", "structure": {"cell": {"a": 9.588, "b": 3.944, "c": 5.729, "beta": 108.44}, "sites": [["Li", "2a", 0, 0, 0], ["Li", "4i", 0.2911, 0, 0.1578], ["Li", "4i", 0.3113, 0, 0.6377], ["Re", "2c", 0, 0, 0.5], ["O", "2d", 0, 0.5, 0.5], ["O", "4i", 0.1465, 0, 0.3268], ["O", "4i", 0.155, 0, 0.8182]], "relaxed_in": "r²SCAN", "starting_structure": "a calculated one from the Open Quantum Materials Database"}, "values": {"neel_temperature_K": null, "mean_field_temperature_K": 818, "curie_weiss_temperature_K": -695, "model_keeps_the_order": true, "magnon_bandwidth_meV": 299, "fastest_magnon_speed_km_per_s": 170, "mean_spins_with_what_they_induce_μB": {"Re": 1.52}, "chief_couplings": [{"pair": "Re–Re", "distance_Å": 3.94, "neighbours": 2, "spins": "opposed", "J_meV": -99.2}, {"pair": "Re–Re", "distance_Å": 5.18, "neighbours": 4, "spins": "half opposed", "J_meV": 1.8}, {"pair": "Re–Re", "distance_Å": 6.96, "neighbours": 2, "spins": "parallel", "J_meV": 0.23}, {"pair": "Re–Re", "distance_Å": 6.96, "neighbours": 2, "spins": "parallel", "J_meV": 0.16}, {"pair": "Re–Re", "distance_Å": 7.89, "neighbours": 2, "spins": "parallel", "J_meV": 6.0}]}, "ground_state": {"method": "r²SCAN", "program": "dft", "energy_above_hull_meV_per_atom": 41, "magnetic_order": "antiferromagnetic"}, "notes_on_the_results": {"notes": ["With all its spins parallel, the crystal lies 49 meV per spin above this order in r²SCAN, which is far less than in the model. So its spins don't follow the model, and none of these values can be relied on.", "In this calculation it is an insulator, with a gap of 0.22 eV. That is judged on a k-mesh, between whose points so narrow a gap may close.", "All of one atom's couplings add up to: Re +211 meV. In such a sum each counts as positive where it favours this order. The model fades them out between 7 and 14 Å, and each sum is of the faded ones, though the chief couplings are given whole. In the model, parallel spins lie 196 meV per spin above this order, with the structure held.", "In the model this order is stable against every small turn, so no spiral, canting or other order lies lower.", "In a classical Monte Carlo (UppASD) it orders at 48 K, against 818 K in mean field. Its couplings of over a twentieth of the strongest join the spins only into chains. The Monte Carlo's figure then rests on what little holds the order together, and on the shape of the sample that was simulated, so it isn't given as a value. Whether and where the real crystal orders would also depend on quantum fluctuations and on the anisotropy, which is left out.", "The magnons are from linear spin-wave theory without anisotropy. The long waves' speed in the slowest direction couldn't be settled. The highest magnons lie above this calculation's gap of about 0.22 eV, though the theory assumes that they lie far below the electrons' own excitations. So their bandwidth may be far too high.", "The remaining notes are on the crystal's structure and ground state.", "Against the structure on which the magnetic orders were first compared, the lowest one's relaxation strains the crystal by up to 2.5% and shifts atoms by up to 0.09 Å.", "Without a U, the gap in r²SCAN of a compound with moments on an open d shell can be several times too narrow."]}, "run_times": {"this_property": ["r²SCAN single point (22 atoms, 80 k-points, spin-polarised, light settings): 9 s on 16 vCPUs (Intel Xeon).", "r²SCAN single point with exchange couplings (22 atoms, 160 k-points, spin-polarised): 13 min on 16 vCPUs (Intel Xeon).", "UppASD, classical Heisenberg Monte Carlo temperature scan with the model's ground state and spin waves (2 spins and 114 couplings per cell, supercells of some thousands of spins): 20 s on 16 vCPUs (AMD EPYC).", "Together these used 3.7 vCPU-hours."]}}